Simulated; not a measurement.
{"formula": "NiCo3O8", "space_group": "C2/m", "property": "Bader charges", "method": {"name": "r²SCAN+U (U = 2.4 eV on Ni and 2.3 eV on Co), with Bader's analysis of the density", "program": "our DFT code", "known_error": "In our tests on over 100 crystals, our DFT code's and VASP's mean charges of an element differed by 0.01 e in the median, and by about 0.3 e at most, in perchlorates, where our DFT code's match a calculation with all the electrons."}, "notes": ["A Bader charge is not an oxidation state: in a salt it's usually smaller, and in an alloy it also counts how the atoms share the space.", "Our own script averages the atoms' charges, and gives any maximum of the density on a bond between two like atoms of a non-metal or metalloid to those atoms.", "The remaining notes are on the crystal's structure and ground state.", "In our tests on oxides, the gap in r²SCAN with a U missed measured ones by 0.5 eV on average, and was about as often too wide as too narrow.", "r²SCAN+U can choose the wrong magnetic order, or give one to a crystal that really has none.", "With a U, an order of the d orbitals can distort a crystal far more than it really does."], "caution": "The crystal's structure or ground state is in some doubt; see the notes after the results.", "values": {"mean_charges_e": {"Ni": 1.53, "Co": 1.67, "O": -0.82}, "mean_basin_volumes_Å3": {"Ni": 6.7, "Co": 6.7, "O": 11.9}}, "structure": {"cell": {"a": 9.715, "b": 5.495, "c": 5.506, "beta": 123.87}, "sites": [["Ni", "2a", 0, 0, 0], ["Co", "2c", 0, 0, 0.5], ["Co", "4e", 0.25, 0.25, 0], ["O", "4i", 0.2307, 0, 0.2088], ["O", "4i", 0.2339, 0, 0.7593], ["O", "8j", 0.0155, 0.2269, 0.7641]], "relaxed_in": "r²SCAN+U (U = 2.4 eV on Ni and 2.3 eV on Co)", "starting_structure": "a calculated one from the Materials Project"}, "ground_state": {"method": "r²SCAN+U", "program": "our DFT code", "energy_above_hull_meV_per_atom": 213, "magnetic_order": "antiferromagnetic"}, "notes_on_the_results": {"notes": ["The remaining notes are on the crystal's structure and ground state.", "The crystal's relaxation began in space group R-3m with 12 atoms in the primitive cell, and didn't keep that symmetry.", "Another structure of this formula, one from the Materials Project in space group R-3m, lies 37 meV per atom below the crystal."]}, "run_times": {"this_property": ["Our DFT code, r²SCAN+U single point with Bader charges (24 atoms, 200 k-points, spin-polarised): 2.0 min on 16 vCPUs (Intel Xeon)."]}}